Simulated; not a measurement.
{"formula": "FrRb4Br5", "space_group": "Immm", "property": "spin–orbit splittings at the band edges", "method": {"name": "r²SCAN with spin–orbit coupling", "program": "dft", "known_error": "In our tests on 11 semiconductors with no atom heavier than tellurium, r²SCAN's split-off energies were typically 5% under the measured ones (in Carrier and Wei, arXiv:cond-mat/0403409), while its gaps are usually too narrow, and its spin splittings have had only one test against measurement (Sakano et al., arXiv:1205.3005)."}, "notes": ["The bands, and so the gap, were made self-consistent with spin–orbit coupling, with no atom moved.", "The crystal has an inversion, which with time reversal keeps every level twofold, so no band's spins are split.", "Coordinates of k are in the reciprocal axes of the conventional cell.", "The remaining notes are on the crystal's structure and ground state.", "Nearly all the compounds of Fr from which the hull is built are copies of like elements' compounds, so a missing competing phase is likelier than usual.", "The gap of a halide in r²SCAN+rVV10 is typically 25 to 35% too narrow, by our tests.", "With spin–orbit coupling a gap in r²SCAN+rVV10 is usually too narrow, so it needn't be nearer the real one than the gap without."], "structure": {"cell": {"a": 4.894, "b": 6.989, "c": 24.672}, "sites": [["Fr", "2a", 0, 0, 0], ["Rb", "4i", 0, 0, 0.2045], ["Rb", "4i", 0, 0, 0.3989], ["Br", "2d", 0.5, 0, 0.5], ["Br", "4j", 0.5, 0, 0.1092], ["Br", "4j", 0.5, 0, 0.302]], "relaxed_in": "r²SCAN+rVV10", "starting_structure": "a guess, made by putting other elements into another crystal's structure, with its cell estimated from like compounds, by learned potentials and a fit to DFT's volumes"}, "values": {"r²SCAN_gap_without_the_coupling_eV": 4.71, "r²SCAN_gap_with_the_coupling_eV": 4.54, "valence_top_at": "near k = (0.45, 0, 0.01)", "conduction_bottom_at": "Γ", "valence_spin_splitting_meV": 0, "valence_spin_splitting_coefficient_α_eV_Å": 0, "conduction_spin_splitting_meV": 0, "conduction_spin_splitting_coefficient_α_eV_Å": 0}, "ground_state": {"method": "r²SCAN+rVV10", "program": "dft", "energy_above_hull_meV_per_atom": 22, "magnetic_order": "none"}, "notes_on_the_results": {"notes": ["Without the coupling, neither edge is a threefold level that lies clear of the other bands, so no split-off energy is given."]}, "run_times": {"this_property": ["r²SCAN single point, 2 runs (10 atoms): 20 s (25 k-points) and 29 s (96 k-points) on 4 vCPUs (Intel Xeon).", "r²SCAN single point with band energies, 2 runs (10 atoms, 25 k-points): 20 s (bands at 9 k-points) and 36 s (bands at 37 k-points) on 4 vCPUs (Intel Xeon).", "r²SCAN+SOC single point with band energies (10 atoms, 25 k-points, with a search for the band edges over many further k-points): 4.1 min on 16 vCPUs (Intel Xeon).", "Together these used 72 vCPU-minutes."]}}